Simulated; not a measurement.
{"formula": "La4IrGa12", "space_group": "Im-3m", "property": "Bader charges", "method": {"name": "r²SCAN, with Bader's analysis of the density", "program": "our DFT code", "known_error": "In our tests on over 100 crystals, our DFT code's and VASP's mean charges of an element differed by 0.01 e in the median, and by about 0.3 e at most, in perchlorates, where our DFT code's match a calculation with all the electrons."}, "notes": ["Sites are numbered by element in the order of the structure's list, and are given only where an element's atoms differ by 0.05 e or more.", "A Bader charge is not an oxidation state: in a salt it's usually smaller, and in an alloy it also counts how the atoms share the space.", "Our own script averages the atoms' charges, and gives any maximum of the density on a bond between two like atoms of a non-metal or metalloid to those atoms.", "Electrons between the atoms, as in an electride, count as an atom's unless the density has a maximum there.", "The values leave out spin–orbit coupling."], "values": {"mean_charges_e": {"La": 1.3, "Ir": -1.23, "Ga": -0.33}, "charges_of_unlike_sites_e": {"Ga1": -0.44, "Ga2": -0.22}, "mean_basin_volumes_Å3": {"La": 21.5, "Ir": 25.0, "Ga": 19.8}}, "structure": {"cell": {"a": 8.866}, "sites": [["La", "8c", 0.25, 0.25, 0.25], ["Ir", "2a", 0, 0, 0], ["Ga", "12d", 0.25, 0, 0.5], ["Ga", "12e", 0.2921, 0, 0]], "relaxed_in": "r²SCAN", "starting_structure": "a calculated one from the Alexandria database"}, "ground_state": {"method": "r²SCAN", "program": "our DFT code", "energy_above_hull_meV_per_atom": 99, "magnetic_order": "none"}, "run_times": {"this_property": ["Our DFT code, r²SCAN single point with Bader charges (17 atoms, 7×7×7 k-mesh): 29 s on 4 vCPUs (AMD EPYC)."]}}